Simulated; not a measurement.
{"compound": "Al2(C12H27O4Si)2(Me)4", "formula": "C28H66Al2O8Si2", "g_per_mol": 641.0, "ligands_with_charges_guessed_from_their_bond_lengths": {"C12H27O4Si": "CC(C)(C)O[Si]([O-])(OC(C)(C)C)OC(C)(C)C, bound by 1 O to 2 metal atoms", "Me": "[CH3-], bound by 1 C"}, "crystal": "The start is a measured structure (at 103 K, Roux et al., 2012, doi:10.1021/om300168s; COD 4079030). As it's used here, it's in Pnn2 and is made of molecules, with 2 C28H66Al2O8Si2 in a primitive cell.", "method": "Plane-wave PAW DFT in VASP 6.6.1, at 520 eV, without spin–orbit coupling. rev-vdW-DF2 relaxed the crystal, with its cell and in its starting symmetry unless a mode at Γ proved clearly unstable, and the free molecule. r²SCAN-D4, r²SCAN+rVV10 and, in all but the dearest crystals, PBE0-D4 are single points on those structures. The compound is taken to stay this crystal and to evaporate whole: melting, other crystal forms, the loss of a ligand and decomposition weren't calculated, so a value doesn't show that it can be sublimed. Each molecule is in a cube that keeps it over 9 Å from its images, with a dipole correction. The crystal's k-mesh is 2×1×1 for its energies, in a primitive cell of 9.2×14.3×14.5 Å, and repeats over at least 10.5 Å for its relaxation. PBE0's exact exchange is cut off at 7 Å in both phases. No other size of molecule was tried in the vapour. Its vibrations weren't calculated, so it has no vapour pressure, and the crystal's stability is untested.", "known_errors": ["In a check against measurements, rev-vdW-DF2 met our marks for enthalpies and temperatures, but missed our mark for changes between like compounds. They're mostly halides, carbonyls, cyclopentadienyls and β-diketonates, with no amide or alkoxide. Some vibrations, single points and gases' shapes were redone after its first scores.", "On 69 measured crystals the enthalpy's mean error was 13% in rev-vdW-DF2, 13% in r²SCAN-D4, 19% in r²SCAN+rVV10 and 11% in PBE0-D4, with biases of +8%, +3%, +17% and +3%. Part of that is the measurements', as two of one compound differ by 13% on average, in the 39 that have several. In rev-vdW-DF2 the change between 92 like pairs was off by 14 kJ/mol (81% of its mean size), with the right sign in 40 of the 53 changes of 10 kJ/mol or more.", "On 29, the kelvins at which a measured pressure is reached were off by 8%, 12%, 8% and 12%, in that order of methods, and the pressures by a mean 1.0, 1.6, 1.0 and 1.7 powers of ten. For the 16 metal-organics, hypothetical packings included, log10 of the calculated pressure over the measured one averaged +1.2, +1.9, +0.1 and +2.4, and 9 M(acac)3's entropies of sublimation were 12 to 20% too high, which r²SCAN+rVV10's high enthalpies offset.", "Hypothetical packings were off by 24% in 25 enthalpies and 15% in 6 temperatures, in rev-vdW-DF2. The worst temperature, ZrBr4's, was off by -44%.", "A second DFT program, our DFT code, repeated 44 early crystals' static energies on the same structures. It differed by a mean 1.5% in r²SCAN+rVV10, but was always lower in rev-vdW-DF2: by 4 to 7% for compounds with carbon, and by up to 18% for halides.", "In small crystals, 680 eV (six tested) or finer grids (five) moved the static energies by 0.6% at most. Another 3 Å on the least vacuum and the mesh's least repeat (eleven) moved them by up to 0.3%, or 2% in SbI3. A larger cell for the vibrations moved six crystals' entropies by up to 1.6%, and their lowest optical modes by up to 7%, but in 39 whose first cell had forces of over 0.04 eV/Å it moved the entropy by up to 6%, and in 17 of those a low mode by 10 to 58%. ", "For a random 30 early molecules of over 35 atoms, a longer search of the gas's shapes, from another seed, gained at most 0.6 kJ/mol (0.3% of the static energy). "], "spin": {"net_unpaired_electrons": "0", "about": "No other spin of the crystal's own molecule was calculated. The monomer's spin was chosen separately."}, "sublimation": [{"change": "Al2(C12H27O4Si)2(Me)4, crystal → Al2(C12H27O4Si)2(Me)4, gas", "static_energy_kJ_per_mol": {"rev-vdW-DF2": 163.8, "r²SCAN-D4": 135.6, "r²SCAN+rVV10": 161.0, "PBE0-D4": 131.9, "range": "31.9 kJ/mol, 22% of their mean size"}, "enthalpy_at_298_K_kJ_per_mol_guessed_as_2RT_less": {"rev-vdW-DF2": 158.9, "r²SCAN-D4": 130.7, "r²SCAN+rVV10": 156.0, "PBE0-D4": 127.0, "range": "31.9 kJ/mol, 22% of their mean size"}}, {"change": "1/2 Al2(C12H27O4Si)2(Me)4, crystal → AlC14H33O4Si (the monomer), gas", "static_energy_kJ_per_mol": {"rev-vdW-DF2": 162.0, "r²SCAN-D4": 152.9, "r²SCAN+rVV10": 166.4, "PBE0-D4": 153.3, "range": "13.5 kJ/mol, 9% of their mean size"}, "enthalpy_at_298_K_kJ_per_mol_guessed_as_2RT_less": {"rev-vdW-DF2": 157.0, "r²SCAN-D4": 148.0, "r²SCAN+rVV10": 161.4, "PBE0-D4": 148.4, "range": "13.4 kJ/mol, 9% of their mean size"}}], "parts_of_the_first_static_energy_kJ_per_mol": {"parting_the_rigid_molecules_in_rev-vdW-DF2": 171.7, "their_relaxing_in_the_gas_in_rev-vdW-DF2": -7.9, "the_D4_term_of_r²SCAN-D4": 106.2, "the_D4_term_of_PBE0-D4": 158.3}, "in_rev-vdW-DF2": {"mean_bonds_Å": {"measured": {"Al–O": 1.864, "Al–C": 1.956}, "relaxed_crystal": {"Al–O": 1.885, "Al–C": 1.972}, "gas": {"Al–O": 1.888, "Al–C": 1.969}}, "crystal": {"density_g_per_cm3": 1.108, "short_contacts_between_molecules_Å": {"C···H": 2.71, "H···H": 2.19, "C···C": 3.73}, "space_group": "Pnn2", "hall_symbol": "P 2 -2n", "cell_Å_and_degrees": [14.345, 14.528, 9.214, 90.0, 90.0, 90.0], "fractional_sites": "Si 0.1516 0.1299 0.1710; Al 0.9425 0.0784 0.2065; O 0.0893 0.2209 0.2115; O 0.2016 0.1332 0.0122; O 0.2332 0.1121 0.2912; O 0.0695 0.0495 0.1791; C 0.0325 0.3716 0.2589; C 0.1171 0.2817 0.4510; C 0.2046 0.3447 0.2351; C 0.1171 0.2433 0.8602; C 0.2594 0.1583 0.7750; C 0.1092 0.0727 0.8117; C 0.3591 0.0591 0.4358; C 0.3906 0.1472 0.2061; C 0.3270 0.9858 0.1943; C 0.1123 0.3051 0.2896; C 0.1702 0.1521 0.8647; C 0.3278 0.0759 0.2797; C 0.9125 0.1041 0.4118; C 0.8868 0.1511 0.0485; H 0.0281 0.3870 0.1420; H 0.0440 0.4366 0.3179; H 0.9657 0.3419 0.2945; H 0.0501 0.2525 0.4874; H 0.1319 0.3439 0.5150; H 0.1726 0.2310 0.4709; H 0.2016 0.3576 0.1174; H 0.2629 0.2978 0.2580; H 0.2191 0.4105 0.2901; H 0.0543 0.2407 0.9285; H 0.0957 0.2583 0.7480; H 0.1618 0.2999 0.8985; H 0.2992 0.0936 0.7834; H 0.3034 0.2154 0.8139; H 0.2428 0.1704 0.6600; H 0.0454 0.0672 0.8772; H 0.1473 0.0071 0.8188; H 0.0889 0.0838 0.6976; H 0.3608 0.1243 0.4965; H 0.4295 0.0288 0.4375; H 0.3109 0.0115 0.4909; H 0.3658 0.1622 0.0956; H 0.4624 0.1207 0.1993; H 0.3923 0.2115 0.2694; H 0.2811 0.9349 0.2468; H 0.3979 0.9567 0.1903; H 0.3030 0.9975 0.0822; H 0.9710 0.0852 0.4840; H 0.8518 0.0631 0.4480; H 0.8960 0.1771 0.4336; H 0.9068 0.2241 0.0609; H 0.8099 0.1488 0.0520; H 0.9077 0.1294 0.9385"}, "gas": {"Al2(C12H27O4Si)2(Me)4": {"search": "The learned potential OrbMol-v2 relaxed 40 shaken starts, with any groups turned, and no other isomer tried. DFT relaxed the shape that it has in the crystal's start, and the potential's lowest. They ended within 0.3 kJ/mol.", "ligand_atoms_at_bonding_distance": "Al has 2 C and 2 O (×2)", "dipole_D": 1.81, "structure_Å": "Si 1.485 1.995 -1.449; Si -1.363 -2.082 1.446; Al 0.680 0.528 1.138; Al -0.319 -0.787 -1.147; O 2.335 2.512 -0.147; O 0.576 3.140 -2.180; O 2.485 1.376 -2.575; O -1.622 -3.022 0.129; O -2.713 -1.608 2.234; O -0.418 -2.857 2.523; O 0.554 0.833 -0.721; O -0.586 -0.810 0.722; C 3.643 3.743 1.402; C 4.723 2.106 -0.180; C 3.775 4.270 -1.055; C -0.110 4.800 -0.519; C -0.777 4.926 -2.940; C -1.753 3.141 -1.465; C 3.514 0.276 -4.407; C 2.688 2.641 -4.641; C 1.042 0.741 -4.448; C -2.419 -4.620 -1.433; C -0.470 -5.153 0.072; C -2.793 -4.974 1.030; C -4.561 -1.455 0.637; C -4.813 -0.922 3.082; C -3.487 0.612 1.598; C 1.015 -3.520 4.292; C -1.481 -3.506 4.610; C -0.218 -1.332 4.427; C 3.631 3.163 -0.010; C -0.521 3.998 -1.754; C 2.415 1.267 -4.028; C -1.827 -4.456 -0.035; C -3.893 -0.837 1.866; C -0.288 -2.790 3.974; C 2.356 -0.390 1.620; C -0.106 1.956 2.241; C 1.072 -2.065 -1.707; C -1.960 -0.477 -2.189; H 2.834 4.479 1.522; H 4.604 4.239 1.607; H 3.498 2.941 2.142; H 4.601 1.310 0.569; H 5.717 2.561 -0.049; H 4.669 1.656 -1.182; H 2.976 5.018 -0.945; H 3.732 3.856 -2.074; H 4.744 4.780 -0.933; H 0.140 4.137 0.322; H -0.936 5.458 -0.207; H 0.765 5.429 -0.742; H -1.051 4.340 -3.831; H 0.128 5.509 -3.170; H -1.597 5.625 -2.715; H -1.573 2.466 -0.616; H -2.012 2.531 -2.344; H -2.613 3.784 -1.220; H 4.493 0.644 -4.064; H 3.553 0.144 -5.499; H 3.327 -0.703 -3.941; H 1.926 3.365 -4.319; H 2.672 2.577 -5.740; H 3.680 3.007 -4.333; H 0.849 -0.243 -3.993; H 0.999 0.625 -5.542; H 0.249 1.441 -4.146; H -3.380 -4.089 -1.509; H -2.587 -5.684 -1.658; H -1.731 -4.206 -2.187; H 0.220 -4.763 -0.691; H -0.586 -6.237 -0.081; H -0.028 -4.980 1.064; H -3.761 -4.455 0.965; H -2.381 -4.824 2.039; H -2.968 -6.051 0.888; H -3.881 -1.458 -0.227; H -5.459 -0.877 0.369; H -4.868 -2.491 0.846; H -4.317 -0.496 3.967; H -5.067 -1.971 3.295; H -5.745 -0.365 2.901; H -2.818 0.680 0.727; H -2.964 1.033 2.469; H -4.380 1.225 1.397; H 0.970 -4.557 3.925; H 1.189 -3.540 5.379; H 1.866 -3.017 3.810; H -2.422 -3.010 4.331; H -1.388 -3.497 5.707; H -1.518 -4.555 4.278; H 0.636 -0.821 3.956; H -0.085 -1.280 5.519; H -1.146 -0.799 4.169; H 2.980 -0.561 0.726; H 2.161 -1.383 2.060; H 2.969 0.176 2.342; H 0.649 2.728 2.471; H -0.462 1.562 3.209; H -0.963 2.465 1.770; H 1.464 -2.622 -0.838; H 1.934 -1.550 -2.164; H 0.709 -2.811 -2.435; H -2.456 -1.434 -2.425; H -1.734 0.011 -3.153; H -2.702 0.160 -1.678"}, "AlC14H33O4Si (the monomer)": {"search": "The learned potential OrbMol-v2 relaxed 40 shaken starts, with its groups turned and its ligands swung about the metal. DFT relaxed the shape that it has in the crystal's start, and the potential's lowest. They ended within 0.3 kJ/mol. The potential then pulled loose donor atoms onto the metal, and searched again if that helped. DFT relaxed the result, which gained under 0.3 kJ/mol, if anything.", "net_unpaired_electrons": 0, "ligand_atoms_at_bonding_distance": "Al has 2 C and 2 O", "dipole_D": 3.7, "structure_Å": "Si 0.315 0.046 -0.258; Al -1.923 1.035 -1.204; O -0.124 1.098 -1.401; O -1.295 -0.094 0.331; O 1.398 0.549 0.855; O 0.728 -1.475 -0.676; C -2.866 -0.119 -2.489; C -2.795 2.662 -0.521; C -0.938 -1.340 2.393; C -3.173 -0.342 1.795; C -2.282 -2.314 0.493; C 2.455 2.640 0.218; C 0.438 2.627 1.726; C 2.620 1.678 2.543; C 1.672 -3.255 -1.929; C 2.828 -2.372 0.129; C 2.739 -0.977 -1.975; C -1.927 -1.048 1.269; C 1.718 1.894 1.330; C 2.012 -2.011 -1.113; H -3.876 -0.404 -2.146; H -2.311 -1.048 -2.700; H -3.002 0.399 -3.455; H -2.514 2.905 0.518; H -3.894 2.575 -0.549; H -2.533 3.542 -1.134; H -0.026 -1.816 2.003; H -1.400 -2.025 3.120; H -0.655 -0.415 2.917; H -2.903 0.592 2.309; H -3.703 -0.994 2.505; H -3.863 -0.101 0.971; H -1.376 -2.765 0.064; H -2.980 -2.084 -0.325; H -2.761 -3.042 1.165; H 3.375 2.101 -0.058; H 2.736 3.650 0.557; H 1.815 2.731 -0.672; H -0.205 2.794 0.850; H 0.683 3.609 2.161; H -0.125 2.050 2.476; H 3.518 1.112 2.254; H 2.087 1.111 3.321; H 2.935 2.644 2.966; H 1.109 -3.972 -1.313; H 2.590 -3.746 -2.286; H 1.055 -2.984 -2.799; H 3.017 -1.476 0.737; H 3.793 -2.815 -0.161; H 2.281 -3.104 0.742; H 2.994 -0.083 -1.385; H 2.107 -0.670 -2.822; H 3.675 -1.400 -2.371"}}}, "run_times": ["r²SCAN single point on a molecule, to choose its spin, in VASP (106 atoms): 155 s on 32 vCPUs (AMD EPYC).", "rev-vdW-DF2 relaxation of a crystal and its cell in VASP (212 atoms): 1,026 s on 32 vCPUs (AMD EPYC).", "single points on a crystal, up to r²SCAN+rVV10, in VASP (212 atoms): 384 s on 32 vCPUs (AMD EPYC).", "single points on a crystal, up to PBE0, in VASP (212 atoms): 1,631 s on 32 vCPUs (AMD EPYC).", "rev-vdW-DF2 single point on a molecule in its crystal's shape, in VASP (106 atoms): 222 s on 32 vCPUs (AMD EPYC).", "a search of a molecule's shapes, with the learned potential OrbMol-v2, 4 runs (53 to 106 atoms): 86 to 501 s each on 8 vCPUs (AMD EPYC, Intel Xeon).", "rev-vdW-DF2 relaxation of a molecule in VASP, 2 runs (106 atoms): 1,271 to 1,811 s each on 32 vCPUs (AMD EPYC, Intel Xeon).", "single points on a molecule, up to r²SCAN+rVV10, in VASP (106 atoms): 948 s on 32 vCPUs (Intel Xeon).", "single points on a molecule, up to PBE0, in VASP (106 atoms): 3,346 s on 32 vCPUs (AMD EPYC).", "r²SCAN single point on a molecule, to choose its spin, in VASP (53 atoms): 65 s on 16 vCPUs (AMD EPYC).", "rev-vdW-DF2 relaxation of a molecule in VASP, 3 runs (53 atoms): 614 to 3,283 s each on 16 vCPUs (AMD EPYC).", "single points on a molecule, up to r²SCAN+rVV10, in VASP (53 atoms): 451 s on 16 vCPUs (AMD EPYC).", "single points on a molecule, up to PBE0, in VASP (53 atoms): 378 s on 16 vCPUs (AMD EPYC)."]}